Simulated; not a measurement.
{"formula": "Pu(TeO3)2", "space_group": "P2_1/c", "property": "relaxed structure and formation energy", "method": {"name": "r²SCAN", "program": "dft", "known_error": "On compounds of Pa to Cm in our tests, with or without rVV10, it missed over 50 measured formation enthalpies by 0.07 to 0.08 eV per atom and 147 volumes by 2.2% on average."}, "notes": ["The values with spin–orbit coupling rest on a further run, with no atom moved and the spins started along c. All the others leave it out. With Pa to Cm we haven't tested the coupling's effect on the formation energy against measurement, and it can differ much between functionals and between programs.", "The hull is built from a list of measured and predicted phases of these elements, in the same method. Most of those were relaxed by a learned potential and then loosely by DFT, which in a few left the potential's cell as it was.", "In our tests the cohesive energies of Th to Cm missed by up to 1 eV per atom.", "The density takes Pu's mass number as 244.", "A label such as Te1 counts that element's sites, in the structure's order.", "Our list of phases has no other structure of this formula, so none was compared.", "A partly filled 5f shell has several states in r²SCAN, and a calculation can end in one that is up to 0.1 eV per atom above the lowest, with another gap and another ranking of the magnetic orders.", "The moments on plutonium are the spins alone, without the orbital moment, which opposes the spin and is usually as large or larger. The real moments on plutonium, and their order, may be quite different, or they may vanish.", "Plutonium has no stable isotope, so this crystal is radioactive.", "r²SCAN can choose the wrong magnetic order, or give one to a crystal that really has none."], "caution": "Some of these results are doubtful; see the notes after them.", "structure": {"cell": {"a": 7.009, "b": 11.153, "c": 8.504, "beta": 124.05}, "sites": [["Pu", "4e", 0.2453, 0.0913, 0.0002], ["Te", "4e", 0.2252, 0.0788, 0.4588], ["Te", "4e", 0.2999, 0.7226, 0.5719], ["O", "4e", 0.0394, 0.015, 0.7087], ["O", "4e", 0.0612, 0.2238, 0.3998], ["O", "4e", 0.1209, 0.5915, 0.5612], ["O", "4e", 0.3417, 0.1088, 0.309], ["O", "4e", 0.4906, 0.597, 0.58], ["O", "4e", 0.4747, 0.7527, 0.3343]], "relaxed_in": "r²SCAN", "before_relaxation": {"source": "a measured one from the Crystallography Open Database", "space_group": "P2_1/c", "cell": {"a": 6.994, "b": 11.001, "c": 8.432, "beta": 124.1}, "sites": [["Pu", "4e", 0.2494, 0.0895, 0.0065], ["Te", "4e", 0.223, 0.0742, 0.4607], ["Te", "4e", 0.2996, 0.7264, 0.5674], ["O", "4e", 0.048, 0.02, 0.703], ["O", "4e", 0.071, 0.229, 0.389], ["O", "4e", 0.08, 0.612, 0.517], ["O", "4e", 0.347, 0.101, 0.323], ["O", "4e", 0.482, 0.595, 0.577], ["O", "4e", 0.485, 0.749, 0.34]]}}, "values": {"formation_energy_eV_per_atom": -1.892, "energy_above_hull_meV_per_atom": 6, "cohesive_energy_eV_per_atom": 4.65, "band_gap_eV": 1.3, "gap_is_direct": true, "least_direct_gap_eV": 1.3, "density_g_per_cm3": 7.18, "volume_Å3_per_atom": 15.3, "magnetic_order": "ferromagnetic", "kind_of_order_is_decided_in_this_method": false, "net_moment_μB_per_formula_unit": 4.0, "formation_energy_with_spin_orbit_eV_per_atom": -1.896, "band_gap_with_spin_orbit_eV": 1.34, "dimensions_of_bonding": 3, "is_polar": false, "nearest_neighbours_Å": {"Te–O": 1.87, "Pu–O": 2.22}, "neighbours": {"Pu": "8 O at 2.22 to 2.55 Å", "Te1 and Te2": "3 O at 1.87 to 1.91 Å [TeO₃ trigonal pyramid]", "O1, O2, O4 and O6": "1 Te at 1.87 to 1.90 Å and 1 Pu at 2.22 to 2.45 Å", "O3 and O5": "1 Te at 1.90 to 1.91 Å and 2 Pu at 2.30 to 2.55 Å"}, "shortest_distances_of_other_pairs_Å": {"Pu–Pu": 3.99}, "lowest_mixture_of_other_formulas": [{"formula": "TeO2", "space_group": "P4_32_12", "share_of_atoms": 0.667, "formation_energy_eV_per_atom": -1.056, "structure_is_from": "the Materials Project"}, {"formula": "PuO2", "space_group": "Fm-3m", "share_of_atoms": 0.333, "formation_energy_eV_per_atom": -3.581, "structure_is_from": "the Materials Project"}], "energy_above_that_mixture_meV_per_atom": 6}, "measured": ["Measured at an unlisted temperature: a = 6.994 Å, b = 11.001 Å, c = 8.432 Å and β = 124.10° (Krishnan et al., Journal of Alloys and Compounds, 2000; COD 6000089). The relaxed volume is 2.5% larger. In the measured cell, the relaxed fractional coordinates put the farthest atom 0.39 Å from its measured place.", "Measured: volume 14.92 Å³/atom (diffraction)."], "notes_on_the_results": {"notes": ["DFT reaches this structure both by itself and after a learned potential has taken the relaxation's first steps. No distortion of lower symmetry was looked for, except any that an order of spins or orbitals brings, so the crystal may be unstable against one.", "The lowest orders that were compared lie within 1 meV per magnetic atom of each other, so in this method the crystal would order only below about 10 K, if at all, unless other pairs of spins couple more strongly.", "Through its 8 O, Pu shares edges with 2 Pu and 1 Te, and corners with 6 Te. Through its 3 O, Te1 shares corners with 3 Pu. Through its 3 O, Te2 shares an edge with 1 Pu, and corners with 3 Pu.", "The formation energy is relative to distorted δ-Pu (not its usual form, antiferromagnetic in r²SCAN, unlike the real metal), trigonal Te and O₂ molecules.", "The relaxed crystal is itself among the listed phases, one from the Materials Project, and the Materials Project or the COD lists a sample in its space group.", "The magnetic order is undecided, since the lowest states are too close to rank with confidence.", "The gap depends on the order: in r²SCAN and on the same k-points, another state, with opposed spins and no net moment, has a gap that is 0.16 eV wider.", "The band gap is direct, at a point near k = (0.33, 0, −0.5). Both edges of the gap belong to the majority spin. The conduction bands are as low at a point near k = (0.29, 0, −0.58), to within 0.01 eV. r²SCAN puts the filled 5f levels of plutonium too high and the empty ones too low, so the real gap may be much wider than r²SCAN's, as it was by 1.5 to 2 eV in our tests of three dioxides. Here k is in the reciprocal axes of the conventional cell."]}, "run_times": {"relaxation_and_ground_state": ["The learned potential PET-OMat, first guess at the structure, which DFT may not use (36 atoms): 16 s on 4 vCPUs (AMD EPYC).", "r²SCAN single point, 20 runs (spin-polarised): from 38 s (36 atoms, 12 k-points, light settings) to 6.0 min (36 atoms, 20 k-points) on 16 vCPUs (AMD EPYC), summing to 42 min.", "r²SCAN single point, 5 runs (spin-polarised): from 9.2 min (36 atoms, 90 k-points) to 56 min (72 atoms, 48 k-points) on 32 vCPUs, summing to 2.1 h.", "r²SCAN relaxation, with its SCF unconverged, 3 runs (36 atoms, spin-polarised): from 2.0 min (12 k-points) to 2.6 min (20 k-points) on 16 vCPUs (AMD EPYC), summing to 7.1 min.", "r²SCAN relaxation, 4 runs (36 atoms, spin-polarised): from 13 min (40 k-points, 12 steps) to 39 min (20 k-points, 17 steps) on 16 vCPUs (AMD EPYC), summing to 93 min.", "r²SCAN single point, with its SCF unconverged, 5 runs (spin-polarised): from 4.2 min (36 atoms, 90 k-points) to 45 min (72 atoms, 48 k-points) on 16 vCPUs (AMD EPYC), summing to 88 min.", "r²SCAN single point with band energies, with its SCF unconverged, 3 runs (36 atoms, 96 k-points, spin-polarised): from 8.0 min (bands at 34 k-points) to 9.7 min (bands at 62 k-points) on 16 vCPUs (AMD EPYC), summing to 26 min.", "r²SCAN single point with band energies, 4 runs (36 atoms, spin-polarised): from 5.5 min (12 k-points, bands at 19 k-points) to 7.3 min (96 k-points, bands at 62 k-points) on 16 vCPUs (AMD EPYC), summing to 26 min.", "r²SCAN+SOC single point with band energies (36 atoms, 12 k-points, bands at 19 k-points): 11 min on 16 vCPUs (AMD EPYC).", "Together these used 145 vCPU-hours."]}}